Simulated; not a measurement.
{"formula": "TlC4O2F2", "space_group": "P-1", "property": "electric field gradients and quadrupole couplings", "method": {"name": "r²SCAN", "program": "dft", "known_error": "In our tests on 74 crystals, 83 quadrupole couplings of various elements lay typically 10% from the measured ones, and within 25% four times in five, though small ones can be far off."}, "notes": ["The gradients are for atoms at rest. Vzz is the tensor's principal value of largest size. A coupling is the size of eQVzz/h, for the isotope's tabulated quadrupole moment Q (Stone, IAEA, INDC(NDS)-0833, 2021). A site's number counts its element's sites in the structure's order.", "Spin–orbit coupling is left out, which can move the gradients at and beside Tl. In our tests it moved some heavy elements' by next to nothing, and Bi's in Bi₂Se₃ by over half.", "We haven't compared a gradient at Tl with measurement, so the known error doesn't cover it.", "The remaining notes are on the crystal's structure and ground state.", "The gap in r²SCAN is typically 20 to 30% too narrow, by our tests."], "caution": "Some of these results are doubtful; see the notes after them.", "structure": {"cell": {"a": 3.692, "b": 6.804, "c": 10.156, "alpha": 106.77, "beta": 93.74, "gamma": 92.96}, "sites": [["Tl", "2i", 0.1755, 0.2871, 0.0914], ["C", "2i", 0.3844, 0.8856, 0.5819], ["C", "2i", 0.4, 0.7943, 0.4417], ["C", "2i", 0.4643, 0.1912, 0.7979], ["C", "2i", 0.484, 0.0934, 0.6446], ["O", "2i", 0.3353, 0.3637, 0.8352], ["O", "2i", 0.4247, 0.9088, 0.1226], ["F", "2i", 0.2568, 0.7672, 0.656], ["F", "2i", 0.288, 0.5954, 0.3912]], "relaxed_in": "r²SCAN", "starting_structure": "a measured one from the Crystallography Open Database"}, "values": {"sites": {"Tl": {"Vzz_1e21_V_per_m2": -6.95, "asymmetry": 0.89}, "C1": {"Vzz_1e21_V_per_m2": 4.09, "asymmetry": 0.65}, "C2": {"Vzz_1e21_V_per_m2": 3.91, "asymmetry": 0.7}, "C3": {"Vzz_1e21_V_per_m2": 3.22, "asymmetry": 0.09}, "C4": {"Vzz_1e21_V_per_m2": 1.43, "asymmetry": 0.03}, "O1": {"Vzz_1e21_V_per_m2": -13.3, "asymmetry": 0.43, "Vzz_axis": "at 87° to its shortest bond (to C)", "isotope": "17O", "quadrupole_coupling_size_MHz": 8.24, "highest_NQR_line_MHz": 2.39}, "O2": {"Vzz_1e21_V_per_m2": -12.2, "asymmetry": 0.55, "Vzz_axis": "at 88° to its shortest bond (to C)", "isotope": "17O", "quadrupole_coupling_size_MHz": 7.56, "highest_NQR_line_MHz": 2.15}, "F1": {"Vzz_1e21_V_per_m2": 28.5, "asymmetry": 0.18}, "F2": {"Vzz_1e21_V_per_m2": 28.7, "asymmetry": 0.15}}}, "ground_state": {"method": "r²SCAN", "program": "dft", "energy_above_hull_meV_per_atom": 264, "magnetic_order": "none"}, "notes_on_the_results": {"notes": ["By Löwdin's projections, O1's p orbital along the axis of Vzz holds 1.81 electrons, and the two across it 1.49 each on average; O2's p orbital along the axis of Vzz holds 1.79 electrons, and the two across it 1.50 each on average. These counts move charge from anions to cations, so they compare only between sites with like neighbours, and to about 0.03 electron. In our tests such counts followed large changes of a gradient, but not always those of about 10%.", "Where the asymmetry is near 1, Vzz's sign and axis say little."]}, "run_times": {"this_property": ["r²SCAN single point with electric field gradients (18 atoms, 180 k-points): 10 s on 16 vCPUs (AMD EPYC).", "r²SCAN single point (18 atoms, 180 k-points): 14 s on 16 vCPUs (AMD EPYC).", "Together these used 6.4 vCPU-minutes."]}}